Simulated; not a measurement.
{"formula": "Cd2BeO3", "space_group": "Cmc2_1", "property": "point defect", "of": {"defect": "Cd vacancy"}, "method": {"name": "r²SCAN supercell at one k-point, searched from several starting structures in PBEsol, corrected for its size, and set against HSE06's band edges", "program": "VASP 6.6.1, with our DFT code for the band edges and the permittivity, and pydefect 0.10.1 for the correction", "known_error": "This sort of defect wasn't checked systematically, but donors' levels deeper than 0.1 eV were 0.4 eV from measured ones on average, and anion vacancies' 0.6 eV, and localised holes were up to 0.8 eV too deep; formation energies were 0.5 eV off for Schottky and Frenkel pairs, nearly all in halides, and a like calculation of neutral oxygen vacancies was 0.8 eV off."}, "notes": ["Charges from +4 to −2 were calculated, in a supercell of 72 atoms whose images lie 9.9 Å apart. There, at one mean-value k-point, away from Γ, VASP relaxed 46 defect structures with PBEsol, and then, with r²SCAN, the best at each charge that the defect held. A relaxation stops, often at its first step in the second functional, once it is predicted to gain under 4 meV more in the first or 8 meV in the second, and that gain is counted. One that runs out of steps may have up to 50 meV left. The size correction (after Kumagai and Oba) uses a static permittivity of 9.6 to 14.1 by axis.", "At a charge of 0 or above, the vacancy's holes can bond the anions around it in many ways. So further starting structures brought those anions together, or moved one towards the empty site. The most promising new structures, if any, were also relaxed in r²SCAN, and count where it finds them clearly lower. A still lower one isn't ruled out.", "The remaining notes are on the crystal's structure and ground state.", "The gap of an oxide of Zn, Cd, In or tetravalent Sn in r²SCAN is often half the real one."], "caution": "Some of these results are doubtful; see the notes after them.", "values": {"host_band_gap_eV": 2.15, "stable_charges": [2, -1, -2], "transition_levels": [{"charges": "+2/-1", "above_valence_band_eV": null, "below_conduction_band_eV": null}, {"charges": "-1/-2", "above_valence_band_eV": 1.35, "below_conduction_band_eV": 0.79, "kind": "hole localised at the defect"}], "formation_energy_with_fermi_level_at_valence_band_top_eV": {"+4": 2.39, "+2": 1.98, "0": 3.67, "-1": 4.03, "-2": 5.38}, "formation_energy_with_fermi_level_in_mid_gap_eV": 2.96, "growth_for_these_energies": {"favours_the_defect": "most", "chemical_potentials_from_elements_at_0_K_eV": {"Cd": -1.41}, "in_equilibrium_with": ["the phases into which the crystal would decompose, in its place", "O₂ gas at 1000 K and 1 bar", "solid CdO from the Materials Project"]}, "opposite_growth": {"chemical_potentials_from_elements_at_0_K_eV": {"Cd": 0.0}, "in_equilibrium_with": ["the phases into which the crystal would decompose, in its place", "elemental Cd"], "adds_to_formation_energy_eV": 1.41}, "unpaired_electrons": {"+2": 0, "-1": 1, "-2": 0}, "capture_of_a_carrier": {"charge_before": -1, "captures": "electron", "zero_phonon_line_eV": 0.79, "relaxation_energy_eV": 0.79, "mean_phonon_energy_meV": 76, "huang_rhys_factor": 10.3, "classical_barrier_to_nonradiative_capture_eV": 0.0, "emission_peak_if_radiative_eV": null, "emission_width_at_300_K_eV": null}}, "structure": {"cell": {"a": 10.066, "b": 5.78, "c": 4.972}, "sites": [["Cd", "8b", 0.1554, 0.186, 0], ["Be", "4a", 0, 0.3484, 0.4795], ["O", "4a", 0, 0.4127, 0.1562], ["O", "8b", 0.1367, 0.1936, 0.5453]], "relaxed_in": "r²SCAN", "starting_structure": "a calculated one from the Alexandria database"}, "ground_state": {"method": "r²SCAN", "program": "our DFT code", "energy_above_hull_meV_per_atom": 82, "magnetic_order": "none"}, "notes_on_the_results": {"notes": ["Aligned by the mean electrostatic potential, HSE06's valence-band top lies 0.73 eV below r²SCAN's, and its conduction-band bottom 0.23 eV above r²SCAN's, whose gap is 1.19 eV with the supercell's settings. Unless it is said below, a deep level stays put while those edges move, so its depth changes by that edge's shift.", "The level (+2/−1) isn't settled, since if the localised hole comes out too deep, it comes out too near the valence band. The crossing (+2/−2) doesn't depend on that, and lies 0.85 eV above the valence-band top. At the level (−1/−2) the hole is localised on a single O (one with 2 Be and 1 Cd neighbours). Its energy is taken from the orbital that it empties, in the distorted cell with that orbital filled, since r²SCAN would spread it out, and moves with the valence-band top from r²SCAN to HSE06.", "At a charge of −2, its 4 nearest O (at first 2.18 to 2.27 Å away) move by up to 0.3 Å outwards. At a charge of +2, one O atom nearby moves 2.3 Å, into the empty site, and then has 2 O at 1.45 to 1.49 Å. At a charge of −1 the defect has the localised hole. 73% of its orbital is on one O, with 7% on another O nearby. The first O's 2 bonds to Be, of 1.58 Å, lengthen by 0.10 Å, and its bond to Cd, of 2.11 Å, lengthens by 0.06 Å.", "At a charge of 0 it or the atoms near it can rearrange, but the best such structure that was found misses being stable by 0.32 eV where it comes nearest: one O atom nearby moves 1.9 Å, and then has 1 O at 1.50 Å.", "These energies put the crystal 82 meV per atom above its competing phases of other formulas, so it is taken as level with them, which narrows the chemical potentials' range or fixes them.", "At a charge of −1 the defect can capture an electron from the conduction-band bottom, which frees 0.79 eV. The atoms then move, by 2.7 amu^½ Å in mass-weighted distance, and give 0.79 eV to phonons, so the emission peaks at 0.01 eV. Of that relaxation, 0.31 eV is the correction for the cell's size, mostly for the ions' polarisation beyond it. The motion and its forces are only those within the cell. By the forces that set off that motion, the phonons' mean energy is 76 meV, and so the Huang–Rhys factor is 10. That makes the band 0.58 eV wide at half its height in the cold, and 0.61 eV at 300 K. The two states' parabolas cross 0.00 eV up, which is the classical barrier to capture without light. Any error in HSE06's gap passes into these energies. Stiff modes rule the phonons' mean energy, so the Huang–Rhys factor is a lower bound. By these energies so much of what the capture frees goes to phonons that it would hardly give light, so its peak and width are only for information. In our tests in GaN, this method's emission peaks were 0.15 to 0.9 eV too low.", "These numbers aren't settled, and are only for information. Counted from the valence-band top, the runs put the level (+2/−1) at 0.68 eV.", "O₂ is taken as no richer than at 1000 K and 1 bar, and all else is at 0 K. No growth is in equilibrium with so unstable a crystal. Its own atoms' chemical potentials are on average 0.08 eV higher than those that are used, and one element's may be many times that, which would shift the formation energies, but not the levels.", "The size correction reaches 1.9 eV, so the energy at a charge of +4 is less sure. Only the nearest neighbours are listed, so longer bonds may be left out."]}, "run_times": {"this_property": ["Our DFT code, r²SCAN single point (12 atoms, 72 k-points): 12 s on 4 vCPUs (Intel Xeon Platinum 8259CL).", "Our DFT code, HSE06 single point with band energies (12 atoms, 150 k-points, bands at 3 k-points): 47 s on 16 vCPUs (AMD EPYC).", "Our DFT code, r²SCAN single point with band energies (12 atoms, 150 k-points, bands at 4 k-points): 7 s on 4 vCPUs (AMD EPYC 9R45).", "Our DFT code, r²SCAN DFPT Γ-point phonons, permittivity and Born charges with their ground state (12 atoms, 160 k-points, further k-points of its own for the field's response): 1.7 min on 16 vCPUs (AMD EPYC).", "pydefect, finite-size charge corrections, 55 runs: 2 to 6 s each on 4 vCPUs, summing to 2.2 min.", "Its runs, timed or not, include those on the perfect crystal, and any on an element, but not those behind its hull of competing phases."]}}